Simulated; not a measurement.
{"formula": "MgPdAl2", "space_group": "Cmcm", "property": "Bader charges", "method": {"name": "r²SCAN, with Bader's analysis of the density", "program": "our DFT code", "known_error": "In our tests on over 100 crystals, our DFT code's and VASP's mean charges of an element differed by 0.01 e in the median, and by about 0.3 e at most, in perchlorates, where our DFT code's match a calculation with all the electrons."}, "notes": ["A Bader charge is not an oxidation state: in a salt it's usually smaller, and in an alloy it also counts how the atoms share the space.", "Our own script averages the atoms' charges, and gives any maximum of the density on a bond between two like atoms of a non-metal or metalloid to those atoms.", "Electrons between the atoms, as in an electride, count as an atom's unless the density has a maximum there."], "structure": {"cell": {"a": 4.051, "b": 9.196, "c": 7.358}, "sites": [["Mg", "4c", 0, 0.0653, 0.25], ["Pd", "4c", 0, 0.7787, 0.25], ["Al", "8f", 0, 0.3545, 0.0556]], "relaxed_in": "r²SCAN", "starting_structure": "a calculated one from the Alexandria database"}, "values": {"mean_charges_e": {"Mg": 1.59, "Pd": -3.51, "Al": 0.96}, "mean_basin_volumes_Å3": {"Mg": 6.4, "Pd": 34.7, "Al": 13.7}}, "ground_state": {"method": "r²SCAN", "program": "our DFT code", "energy_above_hull_meV_per_atom": 5, "magnetic_order": "none"}, "notes_on_the_results": {"notes": ["The remaining notes are on the crystal's structure and ground state.", "Another structure of this formula, one from Alexandria in space group Pnma, lies 5 meV per atom below the crystal."]}, "run_times": {"this_property": ["Our DFT code, r²SCAN single point with Bader charges (8 atoms, 800 k-points): 24 s on 4 vCPUs (AMD EPYC)."]}}